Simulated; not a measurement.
{"material": "amorphous Ge₃₉Sb₂₁Se₂₄S₁₆", "family": "infrared chalcogenide glasses", "design": {"base": "Ge", "second": "Se", "second_percent": 24, "third": "S", "third_percent": 16, "fourth": "Sb", "fourth_percent": 21}, "nominal_atomic_percent": {"Ge": 39.0, "S": 16.0, "Sb": 21.0, "Se": 24.0}, "method": "One cell of this glass, which learned potentials quenched from the melt and DFT then relaxed. One cell's values scatter about the glass's. The melts were cooled under a load, which was chosen to bring six trial glasses near their measured densities. So fast a quench leaves more disorder than a real glass has, and the composition may really crystallise or unmix. VASP then calculated the cells in r²SCAN+rVV10 at one k-point, without spin. A cell counts as relaxed if no force is over 0.15 eV/Å. A learned potential proposes how the ions follow a strain or a field, and directions in which it slides are pinned. That can leave one cell's modulus a fifth too high. The moduli are Voigt's averages, an upper bound. Neighbours are counted within 0.4 Å of the sum of their covalent radii but not across four-membered rings, and their means are over the atoms. The mean bond length averages each kind of bond's median. The formation energy is from the elements' crystals and molecules, whose runs had their own cutoff and k-meshes, with no correction. The electrons' responses are plain r²SCAN's. The spectrum is of independent electrons on a finer mesh, with the empty bands raised by HSE06's shift. Tauc's line is fitted where α is 100,000 to 400,000 per cm. The index is at 1550 nm, from that spectrum alone. The index leaves out the defects' absorption, below the Tauc gap or under 0.25 eV in r²SCAN. A nearly gapless cell's index can be a fifth from the others'.", "check_against_measurements": {"summary": "Against measurements on chalcogenide films and glasses, this method's mean error, and its root-mean-square error in a change, were: density 3% low and 4% (32 cases, and 1 with no value); Young's modulus 14% low and 20% (32 cases); index 7% high and 11% (18 cases); dielectric constant κ 4% high and 24% (8 cases, and 2 with no value); Tauc gap 22% low and 29% (27 cases). Over amorphous materials of all sorts, they were 1% high and 2% for 50 bond lengths, and 1% high and 13% for 53 coordination numbers. Between like materials the Tauc gap did no better than predicting no change. There were too few cases to judge dielectric constant κ. No formation energy or thermal conductivity was compared.", "properties": {"density": {"bar": "met", "least_change_taken_as_resolved": "10%"}, "Young's modulus": {"bar": "missed, with an error in a change of 20%, against a bar of 13% and 44% for predicting no change", "least_change_taken_as_resolved": "22%"}, "refractive index": {"bar": "missed, with an error in a change of 11%, against a bar of 3.5% and 22% for predicting no change", "least_change_taken_as_resolved": "13%"}, "mean bond length": {"bar": "missed, with an error in a change of 2.7% among films, against a bar of 2% and 22% for predicting no change", "least_change_taken_as_resolved": "4%"}, "mean coordination number": {"bar": "missed, with an error in a change of 13% (15% among films), against a bar of 10% and 69% for predicting no change", "least_change_taken_as_resolved": "17%"}}, "failed": {"Tauc gap, between like materials": "an error in a change of 29%, against a bar of 9% and 24% for predicting no change"}}, "atoms_in_the_cell": {"Ge": 40, "S": 16, "Sb": 22, "Se": 25}, "density_g_per_cm3": 4.832, "youngs_modulus_gpa": 35.845, "mean_coordination": 2.951, "mean_bond_length_angstrom": 2.508, "formation_energy_ev_per_atom": -0.073, "refractive_index": 4.101, "tauc_gap_ev": 0.62, "bulk_modulus_gpa": 24.676, "shear_modulus_gpa": 14.248, "electronic_dielectric_constant": 13.994, "hse06_gap_between_levels_at_gamma_ev": 0.558, "failures": [], "structure_from_the_learned_potential": {"cubic_cell_side_angstrom": 14.027, "positions_angstrom": {"Ge": [[3.988, 9.631, 12.961], [7.598, 4.343, 6.334], [8.353, 13.028, 12.057], [9.987, 0.016, 1.307], [13.965, 8.894, 4.934], [12.799, 6.612, 11.381], [5.13, 0.037, 12.965], [4.899, 3.667, 0.729], [0.8, 6.942, 8.342], [11.239, 8.216, 7.602], [9.703, 4.889, 7.636], [8.536, 11.43, 5.361], [12.183, 8.943, 0.017], [7.555, 13.302, 1.37], [4.335, 3.375, 5.469], [2.854, 5.792, 12.804], [6.801, 5.313, 0.521], [1.409, 4.406, 11.248], [0.767, 11.048, 1.242], [8.178, 2.443, 12.543], [0.692, 7.994, 10.577], [10.851, 11.724, 6.185], [9.887, 3.686, 2.602], [1.367, 11.215, 9.039], [4.352, 2.403, 12.68], [7.216, 12.289, 9.045], [0.742, 13.186, 2.762], [9.897, 3.745, 11.102], [8.082, 3.157, 4.186], [10.526, 7.516, 11.134], [3.456, 13.67, 5.482], [2.087, 2.176, 11.858], [5.529, 0.116, 4.256], [7.56, 13.694, 5.612], [11.537, 6.016, 4.742], [4.97, 5.995, 11.58], [11.541, 1.899, 1.962], [10.723, 10.933, 2.732], [11.786, 12.501, 9.688], [0.046, 0.997, 9.179]], "S": [[8.624, 10.461, 3.314], [11.795, 12.178, 4.206], [12.554, 6.533, 8.249], [6.642, 6.84, 8.43], [13.685, 13.365, 7.699], [5.952, 12.498, 2.795], [13.769, 9.948, 10.172], [8.209, 13.966, 7.739], [6.615, 1.089, 0.472], [5.411, 8.679, 0.391], [3.179, 5.161, 1.074], [8.983, 5.873, 11.046], [13.679, 6.547, 4.835], [11.06, 12.115, 0.887], [9.247, 11.901, 10.41], [13.597, 10.617, 13.408]], "Sb": [[2.549, 0.807, 1.684], [0.553, 0.778, 13.501], [13.039, 0.94, 3.984], [3.672, 10.373, 2.851], [11.137, 13.993, 7.509], [4.263, 6.885, 2.845], [6.433, 6.729, 5.939], [1.77, 4.453, 8.51], [4.332, 6.708, 9.097], [2.19, 1.931, 5.98], [6.908, 7.399, 12.824], [1.739, 8.162, 13.033], [12.681, 3.936, 11.312], [1.868, 11.728, 4.705], [13.127, 3.36, 8.412], [13.222, 3.158, 0.282], [3.779, 9.554, 9.319], [4.875, 10.359, 6.723], [2.612, 0.634, 9.773], [3.68, 5.909, 5.542], [5.591, 2.594, 3.216], [1.183, 2.742, 3.324]], "Se": [[10.749, 5.883, 2.51], [11.932, 8.948, 2.394], [13.025, 6.741, 13.812], [5.907, 2.853, 7.167], [7.499, 10.149, 7.084], [10.036, 7.653, 5.636], [3.134, 11.537, 0.405], [11.12, 3.913, 5.709], [9.97, 0.567, 12.945], [1.498, 8.954, 2.322], [5.695, 3.748, 11.155], [9.637, 2.806, 8.947], [2.006, 12.519, 11.056], [6.781, 6.193, 2.751], [10.106, 9.09, 12.928], [12.507, 10.133, 6.998], [9.15, 0.989, 4.456], [8.926, 4.171, 0.341], [7.508, 11.591, 13.735], [6.715, 0.324, 10.985], [5.409, 10.404, 11.181], [12.555, 0.52, 10.964], [1.641, 8.569, 6.849], [9.83, 8.903, 9.326], [4.462, 12.805, 7.514]]}}, "structure_relaxed_by_dft": {"cubic_cell_side_angstrom": 14.05, "positions_angstrom": {"Ge": [[3.942, 9.765, 12.963], [7.625, 4.222, 6.364], [8.396, 13.132, 12.117], [9.996, 0.033, 1.352], [13.981, 8.845, 4.83], [12.878, 6.635, 11.288], [5.198, 0.054, 13.067], [4.707, 3.879, 0.77], [0.778, 6.944, 8.338], [11.249, 8.18, 7.559], [9.773, 4.794, 7.587], [8.554, 11.416, 5.387], [12.257, 8.97, 14.041], [7.577, 13.337, 1.434], [4.297, 3.386, 5.511], [2.712, 5.802, 12.723], [6.644, 5.53, 0.732], [1.387, 4.33, 11.23], [0.929, 11.114, 1.142], [8.11, 2.551, 12.587], [0.714, 8.156, 10.499], [10.888, 11.672, 6.197], [9.803, 3.691, 2.526], [1.341, 11.351, 8.903], [4.468, 2.449, 12.804], [7.193, 12.39, 9.1], [0.858, 13.083, 2.8], [9.932, 3.776, 11.173], [8.041, 3.126, 4.158], [10.603, 7.555, 11.138], [3.457, 13.619, 5.456], [2.173, 2.174, 12.012], [5.54, 0.117, 4.251], [7.58, 13.69, 5.644], [11.512, 6.001, 4.658], [4.882, 6.037, 11.628], [11.564, 1.918, 1.967], [10.755, 10.952, 2.705], [11.691, 12.384, 9.855], [0.072, 0.967, 9.261]], "S": [[8.654, 10.464, 3.32], [11.804, 12.193, 4.205], [12.561, 6.496, 8.215], [6.72, 6.765, 8.564], [13.856, 13.342, 7.734], [5.959, 12.506, 2.798], [13.768, 10.091, 10.116], [8.286, 13.999, 7.772], [6.689, 1.135, 0.551], [5.364, 8.842, 0.408], [2.674, 4.902, 0.775], [9.051, 5.917, 11.063], [13.664, 6.498, 4.762], [11.068, 12.156, 0.863], [9.253, 11.936, 10.47], [13.594, 10.698, 13.444]], "Sb": [[2.62, 0.789, 1.773], [0.595, 0.803, 13.665], [13.131, 0.899, 3.98], [3.748, 9.971, 3.054], [11.24, 13.882, 7.602], [4.216, 6.935, 3.046], [6.551, 6.671, 6.061], [1.73, 4.428, 8.58], [4.352, 6.668, 9.093], [2.184, 1.849, 6.047], [6.798, 7.492, 12.876], [1.729, 8.238, 12.981], [12.708, 3.935, 11.264], [1.915, 11.582, 4.783], [13.144, 3.248, 8.341], [13.225, 3.198, 0.285], [3.752, 9.506, 9.31], [4.891, 10.362, 6.747], [2.668, 0.741, 9.81], [3.779, 5.99, 5.732], [5.502, 2.633, 3.219], [1.228, 2.718, 3.396]], "Se": [[10.635, 5.911, 2.458], [11.967, 8.95, 2.362], [13.093, 6.762, 13.765], [5.893, 2.752, 7.171], [7.499, 10.148, 7.152], [10.027, 7.634, 5.583], [3.091, 11.712, 0.199], [11.106, 3.859, 5.558], [9.975, 0.682, 13.021], [1.508, 8.944, 2.158], [5.693, 3.794, 11.174], [9.838, 2.777, 9.011], [2.102, 12.551, 10.941], [6.868, 6.636, 2.857], [10.183, 9.15, 12.908], [12.569, 10.047, 6.911], [9.159, 0.983, 4.464], [8.761, 4.337, 0.336], [7.504, 11.671, 13.745], [6.735, 0.37, 11.004], [5.469, 10.267, 11.136], [12.583, 0.434, 11.021], [1.635, 8.484, 6.755], [9.887, 8.94, 9.307], [4.542, 12.847, 7.527]]}}, "run_times": ["melt and quench on a learned NEP in LAMMPS, and an anneal on PET-MAD-S 1.6, 6 runs (97 to 103 atoms): 1,068 to 1,661 s each on 4 vCPUs (AMD EPYC).", "r²SCAN+rVV10 relaxation in VASP, 6 runs (97 to 103 atoms): 311 to 1,408 s each on 16 vCPUs (AMD EPYC, Intel Xeon).", "r²SCAN response to a field in VASP, 4 runs (97 to 103 atoms): 3,297 to 5,682 s each on 16 vCPUs (AMD EPYC).", "r²SCAN+rVV10 elastic constants in VASP, 6 runs (97 to 103 atoms): 854 to 2,780 s each on 16 vCPUs (AMD EPYC).", "HSE06 levels in VASP, 4 runs (97 to 103 atoms): 176 to 284 s each on 16 vCPUs (AMD EPYC).", "r²SCAN optical spectrum in VASP, 4 runs (97 to 103 atoms): 530 to 977 s each on 16 vCPUs (AMD EPYC).", "r²SCAN+rVV10 force constants in VASP, 2 runs (103 atoms): 645 to 769 s each on 16 vCPUs (AMD EPYC)."]}